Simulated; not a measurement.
{"formula": "SnIrS4", "space_group": "C2/m", "property": "relaxed structure and formation energy", "method": {"name": "r²SCAN+rVV10", "program": "dft", "known_error": "On layered crystals in our tests, it missed measured formation enthalpies by 0.08 eV per atom and volumes by 1.9% on average. Its competing phases and elements may have used any of our builds. Put on one zero, their energies agreed within 0.13 meV per atom in nine of ten, but about one magnetic run in fifty ended in another state."}, "notes": ["A learned potential took the relaxation's first steps, and DFT finished it. No distortion of lower symmetry was looked for, except any that an order of spins or orbitals brings, so the crystal may be unstable against one.", "The values with spin–orbit coupling rest on a further run, with no atom moved and the spins started along c. All the others leave it out.", "The hull is built from a list of measured and predicted phases of these elements, in the same method. Most of those were relaxed by a learned potential and then loosely by DFT, which in a few left the potential's cell as it was.", "In our tests the cohesive energies of 22 transition metals missed by 0.4 eV per atom on average, and a compound carries its elements' errors in proportion.", "The states at the Fermi level are averaged over about 0.1 eV.", "A label such as S1 counts that element's sites, in the structure's order.", "Our list of phases has no other structure of this formula, so none was compared."], "caution": "Some of these results are doubtful; see the notes after them.", "values": {"formation_energy_eV_per_atom": -0.434, "energy_above_hull_meV_per_atom": 92, "cohesive_energy_eV_per_atom": 4.33, "band_gap_eV": 0.0, "states_at_fermi_level_per_eV_per_atom": 0.8, "unenhanced_sommerfeld_coefficient_mJ_per_K2_per_mol_of_atoms": 1.89, "density_g_per_cm3": 5.97, "volume_Å3_per_atom": 20.36, "magnetic_order": "ferromagnetic", "kind_of_order_is_decided_in_this_method": false, "net_moment_μB_per_formula_unit": 0.27, "formation_energy_with_spin_orbit_eV_per_atom": -0.437, "band_gap_with_spin_orbit_eV": 0.0, "dimensions_of_bonding": 2, "is_polar": false, "nearest_neighbours_Å": {"Ir–S": 2.35, "Sn–S": 2.56}, "neighbours": {"Sn": "6 S (2 at 2.56 and 4 at 2.58 Å) [SnS₆ octahedron, angles 81 to 99°]", "Ir": "6 S (2 at 2.35 and 4 at 2.38 Å) [IrS₆ octahedron, angles 83 to 97°]", "S1": "2 Ir at 2.38 Å and 1 Sn at 2.56 Å", "S2": "1 Ir at 2.35 Å and 2 Sn at 2.58 Å"}, "shortest_distances_of_other_pairs_Å": {"Sn–Sn": 3.58, "Ir–Ir": 3.58, "Sn–Ir": 3.63}, "lowest_mixture_of_other_formulas": [{"formula": "IrS2", "space_group": "Pnma", "share_of_atoms": 0.5, "formation_energy_eV_per_atom": -0.531, "structure_is_from": "the Materials Project"}, {"formula": "SnS2", "space_group": "P-3m1", "share_of_atoms": 0.5, "formation_energy_eV_per_atom": -0.521, "structure_is_from": "the Materials Project"}], "energy_above_that_mixture_meV_per_atom": 92}, "structure": {"cell": {"a": 11.03, "b": 3.579, "c": 6.31, "beta": 101.22}, "sites": [["Sn", "2a", 0, 0, 0], ["Ir", "2d", 0, 0.5, 0.5], ["S", "4i", 0.1174, 0, 0.3923], ["S", "4i", 0.3732, 0, 0.1543]], "relaxed_in": "r²SCAN+rVV10", "before_relaxation": {"source": "a calculated one from the Alexandria database", "space_group": "C2/m", "cell": {"a": 11.546, "b": 3.622, "c": 6.392, "beta": 99.35}, "sites": [["Sn", "2a", 0, 0, 0], ["Ir", "2d", 0, 0.5, 0.5], ["S", "4i", 0.1113, 0, 0.3853], ["S", "4i", 0.3793, 0, 0.1647]]}}, "notes_on_the_results": {"notes": ["Its moments are too faint for the states to be ranked, so the kind of order isn't decided.", "Through its 6 S, Sn shares edges with 2 Sn and 4 Ir. Through its 6 S, Ir shares edges with 4 Sn and 2 Ir.", "The strongest bonds, judged by their lengths, form layers, and the shortest contact between those is S–S at 3.44 Å.", "The formation energy is relative to grey Sn, fcc Ir and orthorhombic S₈.", "DFT often gives a metal weak moments that the real one lacks, so this one's may not be real.", "Its states at the Fermi level have no value with spin–orbit coupling, since the ground state and the further runs with it and without it don't all have the same net moment, which may or may not be the coupling's doing.", "The moments vanish in a run with spin–orbit coupling, so the magnetic order that is given may exist only without it."]}, "run_times": {"relaxation_and_ground_state": ["The learned potential PET-MAD, first guess at the structure, which DFT may not use (6 atoms): 10 s on 4 vCPUs (Intel Xeon).", "r²SCAN+rVV10 single point, 2 runs (6 atoms): 10 s (288 k-points, light settings) and 11 s (80 k-points, spin-polarised) on 4 vCPUs (AMD EPYC).", "r²SCAN+rVV10 single point, 8 runs (spin-polarised, light settings): from 6 s (6 atoms, 288 k-points) to 15 s (12 atoms, 144 k-points) on 16 vCPUs (AMD EPYC), summing to 76 s.", "r²SCAN+rVV10 relaxation, 2 runs (6 atoms, spin-polarised): 21 s (300 k-points, 9 steps) and 35 s (784 k-points, 7 steps) on 16 vCPUs (AMD EPYC).", "r²SCAN+rVV10 single point with band energies (6 atoms, 784 k-points, bands at 502 k-points, spin-polarised): 25 s on 16 vCPUs (AMD EPYC).", "r²SCAN+rVV10 single point with density of states (6 atoms, 192 k-points, 1,536-point k-mesh for the density of states, spin-polarised): 15 s on 16 vCPUs (AMD EPYC).", "r²SCAN+rVV10+SOC single point with density of states, 2 runs (6 atoms, 192 k-points, 1,536-point k-mesh for the density of states): 40 to 44 s each on 16 vCPUs (AMD EPYC).", "r²SCAN+rVV10+SOC single point with density of states (6 atoms, 192 k-points, 1,536-point k-mesh for the density of states): 1.8 min on 32 vCPUs (AMD EPYC).", "Together these used 2.1 vCPU-hours."]}}